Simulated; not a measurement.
{"formula": "Mg2Pt3Al2", "space_group": "R-3m", "property": "relaxed structure and formation energy", "method": {"name": "r²SCAN", "program": "our DFT code", "known_error": "On alloys and other crystals with few anions or none in our tests, it missed measured formation enthalpies by 0.05 eV per atom and volumes by 1.5% on average. Its competing phases and elements may have used any of our builds. Put on one zero, their energies agreed within 0.13 meV per atom in nine of ten, but about one magnetic run in fifty ended in another state."}, "notes": ["A learned potential took the relaxation's first steps, and DFT finished it. No distortion of lower symmetry was looked for, except any that an order of spins or orbitals brings, so the crystal may be unstable against one.", "The values with spin–orbit coupling rest on a further run, with no atom moved. All the others leave it out. In our tests on six compounds, our DFT code and VASP differed by 0.01 eV per atom on average in the coupling's effect on the formation energy.", "The hull is built from a list of measured and predicted phases of these elements, in the same method. Most of those were relaxed by a learned potential and then loosely by DFT, which in a few left the potential's cell as it was.", "In our tests the cohesive energies of 22 transition metals missed by 0.4 eV per atom on average, and a compound carries its elements' errors in proportion.", "The states at the Fermi level are averaged over about 0.1 eV.", "A label such as Pt1 counts that element's sites, in the structure's order.", "The formation energy is relative to hcp Mg, fcc Pt and fcc Al.", "Our list of phases has no other structure of this formula, so none was compared."], "values": {"formation_energy_eV_per_atom": -0.999, "energy_above_hull_meV_per_atom": 0, "cohesive_energy_eV_per_atom": 4.95, "band_gap_eV": 0.0, "states_at_fermi_level_per_eV_per_atom": 0.2, "unenhanced_sommerfeld_coefficient_mJ_per_K2_per_mol_of_atoms": 0.48, "density_g_per_cm3": 9.99, "volume_Å3_per_atom": 16.33, "magnetic_order": "none", "formation_energy_with_spin_orbit_eV_per_atom": -0.972, "band_gap_with_spin_orbit_eV": 0.0, "states_at_fermi_level_with_spin_orbit_per_eV_per_atom": 0.22, "dimensions_of_bonding": 3, "is_polar": false, "nearest_neighbours_Å": {"Pt–Al": 2.54, "Mg–Pt": 2.75}, "neighbours": {"Mg": "5 Pt (3 at 2.75, 1 at 2.78 and 1 at 2.79 Å), 3 Mg at 2.94 Å and 3 Al at 3.03 Å", "Pt1": "6 Al at 2.69 Å, 2 Mg at 2.79 Å and 6 Pt at 2.95 Å", "Pt2": "4 Al (3 at 2.54 and 1 at 2.64 Å), 4 Mg (3 at 2.75 and 1 at 2.78 Å) and 3 Pt at 2.95 Å", "Al": "7 Pt (3 at 2.54, 1 at 2.64 and 3 at 2.69 Å) and 3 Mg at 3.03 Å"}, "shortest_distances_of_other_pairs_Å": {"Al–Al": 3.25}, "lowest_mixture_of_other_formulas": [{"formula": "Mg2Pt3Al", "space_group": "Cmmm", "share_of_atoms": 0.462, "formation_energy_eV_per_atom": -0.996, "structure_is_from": "Alexandria"}, {"formula": "Pt2Al3", "space_group": "P-3m1", "share_of_atoms": 0.275, "formation_energy_eV_per_atom": -1.083, "structure_is_from": "the Materials Project"}, {"formula": "Mg3Pt2Al", "space_group": "Fd-3m", "share_of_atoms": 0.264, "formation_energy_eV_per_atom": -0.853}], "energy_above_that_mixture_meV_per_atom": -17}, "structure": {"cell": {"a": 4.293, "c": 21.481}, "sites": [["Mg", "6c", 0, 0, 0.13], ["Pt", "3a", 0, 0, 0], ["Pt", "6c", 0, 0, 0.2593], ["Al", "6c", 0, 0, 0.3823]], "relaxed_in": "r²SCAN", "before_relaxation": {"source": "a calculated one from the Alexandria database", "space_group": "R-3m", "cell": {"a": 4.327, "c": 21.624}, "sites": [["Mg", "6c", 0, 0, 0.1303], ["Pt", "3a", 0, 0, 0], ["Pt", "6c", 0, 0, 0.2589], ["Al", "6c", 0, 0, 0.3825]]}}, "notes_on_the_results": {"notes": ["The relaxed crystal is itself among the listed phases, one from Alexandria.", "No lower state came from starting with parallel spins."]}, "run_times": {"relaxation_and_ground_state": ["The learned potential PET-MAD, first guess at the structure, which DFT may not use (7 atoms): 12 s on 4 vCPUs (Intel Xeon).", "Our DFT code, r²SCAN single point, 5 runs (7 atoms): from 7 s (108 k-points, spin-polarised) to 13 s (864 k-points) on 4 vCPUs (AMD EPYC), summing to 45 s.", "Our DFT code, r²SCAN relaxation (7 atoms, 392 k-points, 5 steps): 13 s on 4 vCPUs (AMD EPYC).", "Our DFT code, r²SCAN single point with band energies (7 atoms, 500 k-points, bands at 229 k-points): 5 s on 16 vCPUs (AMD EPYC).", "Our DFT code, r²SCAN single point with density of states (7 atoms, 196 k-points, 1,568-point k-mesh for the density of states): 11 s on 4 vCPUs (AMD EPYC).", "Our DFT code, r²SCAN+SOC single point with density of states (7 atoms, 196 k-points, 1,568-point k-mesh for the density of states): 14 s on 16 vCPUs (AMD EPYC).", "Together these used 10 vCPU-minutes."]}}